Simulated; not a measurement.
{"material": "amorphous Al₈₉Si₁₁ oxynitride with 42% N", "nominal_atomic_percent": {"Al": 38.95, "N": 23.62, "O": 32.62, "Si": 4.81}, "how_its_cells_were_made": "The learned potential PET-MAD-S 1.6 cooled 6 melts of about 104 atoms (starting temperature 3600 to 4100 K) at 79 to 250 K/ps, with its pressure corrected to DFT's, to 45% of their starting temperature, and then to 300 K in a few ps. VASP, in r²SCAN+rVV10 without spin, then relaxed each glass's atoms and volume at 0 K. Springs kept the hot anions from pairing. So fast a quench leaves more disorder than a real glass has, and the composition may really crystallise or unmix.", "cell": "Number 6 of 6. One cell's values scatter about the glass's.", "atoms_in_the_cell": {"Al": 40, "N": 24, "O": 34, "Si": 5}, "structure": {"method": "A learned potential's quench, last relaxed in r²SCAN+rVV10 by our DFT code.", "cubic_cell_side_angstrom": 10.412, "positions_angstrom": {"Al": [[0.63, 5.95, 2.28], [5.96, 10.3, 7.19], [3.55, 3.54, 9.84], [9.97, 7.93, 4.37], [1.65, 6.0, 5.36], [3.39, 1.35, 8.46], [9.71, 4.96, 4.16], [9.4, 4.17, 10.17], [4.31, 8.63, 9.42], [7.6, 6.02, 8.5], [6.73, 2.34, 5.71], [1.21, 8.71, 9.29], [7.65, 0.48, 3.25], [7.14, 3.6, 2.85], [10.14, 4.29, 7.12], [9.29, 9.19, 1.28], [3.55, 1.4, 5.7], [7.19, 5.01, 5.64], [9.47, 2.31, 2.34], [1.99, 8.61, 1.52], [2.67, 8.64, 4.11], [6.0, 5.2, 0.37], [4.57, 4.39, 4.57], [0.55, 2.12, 9.61], [1.93, 3.25, 3.73], [7.98, 1.5, 0.35], [8.97, 10.06, 8.66], [4.93, 9.57, 1.92], [7.76, 6.6, 2.66], [3.28, 8.52, 6.68], [10.36, 7.12, 7.63], [7.03, 7.7, 5.51], [3.82, 6.61, 2.07], [1.54, 5.94, 10.26], [3.11, 3.94, 6.88], [0.66, 0.12, 3.23], [5.98, 3.38, 8.67], [1.01, 0.21, 7.15], [5.12, 10.04, 4.78], [5.46, 0.57, 10.09]], "N": [[6.32, 3.74, 4.52], [7.51, 1.91, 2.1], [9.64, 2.41, 0.49], [6.77, 6.41, 6.83], [3.32, 9.97, 5.21], [3.23, 3.12, 5.1], [8.25, 10.06, 10.35], [8.42, 8.76, 4.97], [10.31, 0.15, 5.74], [5.64, 9.23, 0.27], [7.78, 10.33, 7.33], [2.05, 6.7, 1.44], [0.97, 8.76, 3.45], [7.87, 8.08, 1.62], [5.4, 1.11, 5.87], [3.69, 8.47, 2.6], [4.16, 2.99, 8.14], [4.27, 7.58, 7.92], [4.64, 10.41, 8.54], [2.42, 1.9, 10.04], [8.19, 1.29, 4.91], [9.53, 6.52, 3.22], [0.43, 1.94, 3.67], [1.14, 4.94, 3.88]], "O": [[2.7, 2.73, 2.21], [10.29, 2.77, 6.26], [0.04, 5.25, 0.67], [2.8, 7.36, 5.37], [4.35, 5.21, 6.36], [0.41, 8.85, 0.53], [5.77, 8.88, 5.93], [8.92, 3.78, 3.15], [2.33, 1.38, 7.06], [9.36, 0.05, 2.56], [7.37, 7.54, 9.36], [8.96, 4.82, 5.71], [6.65, 1.82, 9.6], [9.32, 5.77, 8.0], [5.15, 3.66, 0.14], [10.35, 3.57, 8.76], [9.96, 8.69, 8.26], [7.72, 4.68, 9.8], [6.95, 3.44, 7.11], [0.26, 7.08, 5.87], [2.52, 4.79, 9.54], [4.96, 6.54, 0.74], [4.06, 5.45, 3.35], [5.69, 5.31, 8.75], [6.03, 10.09, 3.26], [1.53, 4.87, 6.75], [7.0, 5.11, 1.89], [4.35, 0.8, 1.17], [1.95, 9.23, 7.66], [2.76, 8.91, 10.22], [0.11, 0.68, 8.65], [1.17, 6.98, 8.9], [6.98, 6.44, 4.28], [1.87, 0.24, 1.88]], "Si": [[5.15, 6.24, 7.46], [7.2, 8.57, 0.16], [9.93, 1.72, 5.14], [8.61, 10.18, 5.86], [2.79, 1.44, 1.25]]}}, "density": {"method": "The volume that VASP's r²SCAN+rVV10 gave after the learned potential's quench.", "known_error": "It was 4% from the measured density (root mean square) in 45 oxide glasses and dense films.", "g_per_cm3": 3.09}, "thermal_conductivity": {"method": "Calculated by the harmonic theory of Allen and Feldman, in r²SCAN+rVV10 without spin, by our plane-wave PAW DFT code. That relaxed the cell's atoms again at its volume, to 0.003 eV/Å, and found its force constants by perturbation theory, at 500 eV and Γ. They were interpolated to 4×4×4 wavevectors, with the long-ranged forces of the Born charges. A mode's diffusivity sums its couplings to the others by the heat flux, and we gave that sum's delta function a Gaussian's standard deviation of 1.6 meV, which is four spacings of the lower half of the modes. The modes have Bose–Einstein statistics, and the structure is frozen at every temperature. Anharmonicity, the long free paths of sound waves, any electrons' heat and a film's interfaces are left out.", "known_error": "It usually reads low, and it failed its check on films. For about 55 bulk oxide glasses at room temperature, it gave a median 0.8 of the measured value, and 0.65 to 1.1 for eight in ten. About a quarter of those were measured as diffusivities, which we multiplied by our own heat capacities. For 19 oxide and nitride films the median was 0.8 too, but that range was 0.5 to 1.6, and it predicted the changes between one laboratory's films no better than assuming none. In–Zn and In–Ga–Zn oxides read 0.45 to 0.75, and no oxide of Hf or Zr could be checked. Other temperatures are nearly unchecked, and the cold values can be much lower still, as Si₃N₄'s was at 100 K.", "cautions": ["Some of these results are doubtful; see the notes after them."], "at_300_k_w_per_m_k": 1.51, "along_x_y_and_z_at_300_k_w_per_m_k": [1.46, 1.5, 1.57], "by_temperature_w_per_m_k": {"100 K": 0.571, "150 K": 0.917, "200 K": 1.18, "250 K": 1.37, "300 K": 1.51, "400 K": 1.69, "500 K": 1.8, "600 K": 1.86}, "notes_on_the_results": {"cautions": ["In this cell, halving or doubling the Gaussian changes the value at 100 K by 12%."]}}, "dielectric_response": {"method": "Perturbation theory in r²SCAN+rVV10 by our DFT code, on a shifted 2×2×2 mesh, with the ions' part from the harmonic modes at Γ. One soft mode can dominate that part in a cell.", "known_error": "These weren't themselves checked against measurements. In 356 oxide cells both constants were a median 2% above those of a method in VASP, whose static constant erred by about 25% against measured oxides. That one was 1.6 to 1.8 times too high for five of nine films with much La or Zr, and only 0.4 to 0.6 of the four highest measured constants, those of Nb₂O₅, SrTa₂O₆, LaLuO₃ and a bismuth borate.", "electronic_dielectric_constant": 3.37, "static_dielectric_constant": 8.58, "mean_born_charges_e": {"Al": 2.7, "N": -2.28, "O": -2.0, "Si": 2.98}}, "notes_on_the_results": {"remarks": ["1 of the 6 melts showed Bragg peaks at first, and ended amorphous only when cooled again, faster."]}, "run_times": ["r²SCAN+rVV10 relaxation, perturbation theory with a field and Allen–Feldman sums in our DFT code (103 atoms): 330 s on 16 vCPUs (AMD EPYC)."]}